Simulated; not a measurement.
{"formula": "LuVO4", "space_group": "I4_1/amd", "property": "the optical frequencies, with the atoms that move in each", "method": {"name": "lattice dynamics at Γ, starting from the crystal as relaxed in BLYP", "program": "our DFT code", "run_in": "BLYP", "as_run": ["Our DFT code calculated the vibrations at Γ by perturbation theory in BLYP, for the relaxed crystal."], "in_general": "The harmonic frequencies at the zone centre of the primitive cell are calculated in the ground state's own method and magnetic order, for a metal or an insulator. They leave out the longitudinal shift, anharmonicity and the rest of the zone, so they can't show that a crystal is stable. Against 15 or more crystals' measurements, r²SCAN's and HSE06's highest frequency was typically 2 or 3% off, more if soft. Our DFT code gives the force constants, or VASP the forces on displaced atoms, from which our own scripts take them. The scripts impose the crystal's symmetry and the acoustic sum rule, and find the modes."}, "notes": ["Our DFT code calculated the vibrations at Γ by perturbation theory in BLYP, for the relaxed crystal."], "values": {"lowest_optical_vibration_at_Γ_in_cm⁻¹": 96, "highest_vibration_at_Γ_without_the_longitudinal_shift_in_cm⁻¹": 864}, "structure": {"origin_choice": 2, "cell": {"a": 7.148, "c": 6.323}, "sites": [["Lu", "4a", 0, 0.75, 0.125], ["V", "4b", 0, 0.25, 0.375], ["O", "16h", 0, 0.0638, 0.2005]], "relaxed_in": "BLYP", "starting_structure": "a measured one from the Crystallography Open Database"}, "notes_on_the_results": {"notes": ["Optical vibrations at Γ in cm⁻¹, each with the element that has the largest share of its kinetic energy: 96 (×2, 87% Lu), 103 (98% Lu), 114 (100% O), 158 (×2, 84% O), 165 (×2, 37% Lu), 166 (50% O), 187 (100% O), 220 (×2, 97% O), 222 (×2, 54% O), 251 (52% O), 263 (100% O), 308 (×2, 83% O), 350 (100% O), 356 (100% O), 383 (×2, 86% O), 423 (66% O), 431 (100% O), 466 (80% O), 747 (×2, 67% O), 776 (62% O), 788 (69% O), 802 (×2, 71% O), 845 (100% O), 864 (100% O). In a polar crystal these are the transverse frequencies.", "Each element's frequency in cm⁻¹, if one of its atoms moved in every primitive cell, all in step, with the other atoms held, as a root mean square over sites and directions: Lu 117, V 488 and O 475. The root mean square of all the frequencies at Γ, with the three acoustic ones as zero, is 439 cm⁻¹."]}, "run_times": {"this_calculation": ["Our DFT code, BLYP DFPT Γ-point phonons with their ground state (12 atoms, 5×5×5 k-mesh): 14 s on 16 vCPUs (AMD EPYC)."]}}